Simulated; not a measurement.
{"material": "amorphous SiO₂/largely crystalline HfO₂ with an oxide layer of 50% Lu and 50% Sc", "family": "dipole layers between amorphous silica and largely crystalline hafnia", "design": {"dopant": "Sc", "codopant": "Lu", "share": 50}, "added_cations_1e14_per_cm2": {"Lu": 3.63, "Sc": 3.63}, "method": "Learned potentials made this structure. NEP89 quenched the two films, and PET-MAD relaxed them, and then, with every mass set to 25 u, melted the middle of the stack at 5000 K, held it at 3200 K for 4.5 ps, cooled it to 1400 K in 9 ps and then to 100 K, and relaxed it. r²SCAN at 500 eV (PAW, Γ point, dipole correction) then relaxed it for up to 12 steps, towards 0.12 eV/Å. Atoms tagged 0 stayed where the potentials put them, and those tagged 2 moved as one body. The undoped stacks' and crystalline oxides' values were calculated beforehand in the DFT code, with the same PAW files. A threshold shift is the vacuum step of a blank, which is the same stack with a layer of HfO₂, less this stack's.", "check_against_measurements": "This method missed its check: for six elements, differences between mean shifts were 0.32 V off, where 0.25 was allowed and predicting no change gives 0.44. That supports a large change's direction, and not its size. The other quantities are unchecked. No measured shift was compared for Lu. Measured with Sc alone, in other stacks: −0.05 V for a whole film of its oxide, with fixed charge taken out (Adachi et al., ECS Transactions 11(4), 157, 2007).", "limits": "There is no silicon channel, gate metal or fixed charge, and the layer was put at the interface by hand. The potentials have no explicit long-range electrostatics. PET-MAD's energies favour large dipoles more than r²SCAN's do, so it probably exaggerates differences between layers. The slab's free faces can set its gap. The melt's height is fixed by an assumed volume for each oxide, which the added thickness mostly repeats.", "note": "This is one small glass. Its step scatters from glass to glass by 0.6 to 1.2 V, depending on the layer, so only the mean of many is a prediction. A state's shares are as the DFT code divides it among the atoms, and another division would give other shares.", "zero_of_the_shifts": "The blank only adds HfO₂ to HfO₂, which should shift nothing, yet its vacuum step lies 0.26 ± 0.05 V from that of the stack with no layer, for an unknown cause. So the zero of these shifts is unsure by about that much, and those from the blank were mostly more negative than the measured ones. This layer's mean shift is negative from the blank and positive from the stack with no layer, so the calculation doesn't show which way it moves a threshold.", "threshold_shift_of_all_cells_V": {"mean": -0.151, "standard_error": 0.079, "cells": 128, "mean_from_the_stack_with_no_layer": 0.113}, "r2SCAN": {"vacuum_step_hafnia_less_silica_eV": -2.901, "slab_gap_eV": 3.311, "highest_filled_state_shares": {"Si": 0.04, "O": 0.91, "Hf": 0.0, "Lu": 0.05, "Sc": 0.0}, "lowest_empty_state_shares": {"Si": 0.0, "O": 0.39, "Hf": 0.61, "Lu": 0.0, "Sc": 0.0}, "threshold_shift_V": 1.118, "largest_force_left_eV_per_angstrom": 0.041, "dopants": {"Lu": {"effective_coordination_number": 4.75, "oxygen_bond_angstrom": 2.174, "share_of_its_oxygens_on_Si": 0.57, "share_of_its_oxygens_on_Hf": 0.38}, "Sc": {"effective_coordination_number": 4.84, "oxygen_bond_angstrom": 2.061, "share_of_its_oxygens_on_Si": 0.45, "share_of_its_oxygens_on_Hf": 0.6}}, "Si_O_Si_bridges": 40, "oxygens_on_one_Si": 16, "O_O_bonds": 0}, "structure_from_the_learned_potentials": {"cell_angstrom": [10.5, 10.5, 29.0], "elements": "Si Si Si O O Si O Si O O O O O Si O Si O Si O O O Si O O Si O O O O O Si Si Si O Si Si O Si O O O O Si O Si O O O O O Si Si O O O Si Si O O O Si O O Si O O O O O O O O O O Hf O Hf Hf Hf O O Hf O O O O O O Hf Hf O Hf Hf O O Hf Hf O O Hf Hf Hf O O O Hf O Hf O Hf Hf O O O O O Hf O O Hf O O O O O O O O O O Hf O O O O O Hf O O Hf O O O Hf O Lu Lu O O O O O Sc Sc Lu O O O Lu O O Sc Sc O", "tags": "01111111100001010101110111110010001100111110011111000000000100001001011121112222112112211221212212122121211122121112112211112121121122212122222111111111111111111111", "positions_angstrom": [[6.223, 4.49, 6.59], [6.207, 4.555, 9.628], [8.227, 2.961, 10.956], [5.849, 0.399, 12.562], [9.681, 0.741, 18.177], [1.235, 5.544, 11.082], [0.932, 4.694, 9.718], [3.7, 7.652, 14.615], [0.866, 4.486, 15.975], [4.187, 0.811, 5.939], [7.568, 8.087, 6.041], [6.368, 3.982, 8.117], [7.666, 4.291, 5.842], [0.786, 0.871, 14.857], [9.73, 7.758, 7.522], [4.478, 1.224, 12.095], [4.166, 2.169, 8.133], [7.384, 0.853, 12.949], [9.373, 4.705, 7.776], [8.21, 1.535, 11.732], [4.404, 2.677, 12.729], [2.145, 9.744, 12.842], [4.89, 8.663, 6.394], [2.571, 8.576, 13.901], [8.758, 6.722, 14.234], [8.052, 6.773, 12.713], [4.877, 7.276, 11.532], [6.621, 9.38, 10.605], [3.679, 10.112, 8.232], [10.27, 10.38, 7.249], [6.922, 9.436, 9.069], [9.988, 9.17, 8.263], [6.169, 7.696, 6.85], [6.127, 0.39, 8.414], [7.437, 5.358, 12.032], [3.975, 6.451, 10.529], [9.416, 6.224, 5.492], [9.2, 7.764, 5.987], [6.676, 3.192, 10.436], [3.063, 7.498, 9.618], [2.714, 0.547, 17.942], [0.631, 5.057, 12.471], [1.678, 8.222, 10.092], [8.571, 9.499, 8.94], [10.389, 3.931, 8.788], [7.168, 5.654, 10.437], [8.488, 4.127, 12.074], [9.355, 3.106, 9.811], [0.709, 7.046, 10.672], [7.853, 7.647, 15.228], [9.216, 4.729, 6.146], [3.746, 9.859, 6.612], [6.428, 7.874, 8.473], [5.076, 3.48, 5.984], [2.205, 9.547, 6.072], [0.645, 10.102, 5.916], [0.906, 2.618, 6.247], [0.977, 9.071, 8.883], [0.717, 1.18, 5.444], [4.759, 5.281, 9.684], [3.995, 2.358, 6.513], [5.842, 6.102, 6.551], [2.51, 2.918, 6.121], [4.596, 0.791, 8.895], [4.36, 1.025, 10.476], [0.59, 2.769, 7.867], [10.373, 3.712, 5.57], [1.87, 9.222, 11.356], [10.183, 8.895, 5.221], [7.188, 1.81, 14.236], [3.335, 0.295, 12.775], [2.846, 5.577, 11.34], [9.768, 4.629, 21.957], [6.191, 8.718, 17.75], [7.95, 4.53, 18.344], [3.016, 5.794, 18.023], [1.018, 0.494, 22.25], [6.267, 8.403, 23.347], [2.763, 3.156, 23.349], [6.267, 9.876, 21.958], [5.244, 7.938, 14.224], [9.829, 2.135, 19.606], [6.267, 1.904, 21.764], [1.049, 0.601, 19.989], [2.212, 8.567, 18.38], [4.515, 1.86, 23.722], [1.017, 1.864, 23.722], [3.887, 8.081, 16.24], [6.381, 2.044, 19.742], [9.767, 3.158, 23.349], [2.768, 9.879, 21.963], [9.54, 7.16, 19.599], [6.264, 3.155, 23.349], [10.135, 7.603, 14.278], [1.017, 7.112, 23.723], [9.77, 8.407, 23.351], [4.174, 9.431, 17.679], [2.768, 1.907, 21.764], [6.388, 6.076, 17.941], [4.517, 0.493, 22.249], [4.515, 5.741, 22.242], [6.593, 1.638, 16.104], [6.27, 7.153, 21.76], [4.589, 5.986, 20.142], [8.013, 1.86, 23.72], [8.005, 9.983, 18.333], [5.906, 3.691, 18.732], [2.668, 1.892, 19.604], [8.018, 7.11, 23.716], [1.016, 5.746, 22.246], [6.183, 7.318, 19.578], [1.013, 4.307, 23.776], [9.521, 5.883, 18.085], [8.127, 3.233, 19.875], [7.929, 10.364, 16.259], [4.516, 4.301, 23.77], [0.828, 10.022, 18.029], [0.984, 6.28, 19.966], [9.773, 1.909, 21.765], [2.768, 8.405, 23.349], [3.117, 6.139, 14.377], [8.027, 0.681, 20.138], [7.616, 3.365, 16.621], [4.528, 1.127, 20.066], [8.015, 4.302, 23.771], [7.921, 5.928, 20.1], [9.77, 9.879, 21.962], [4.458, 8.482, 19.521], [1.096, 3.203, 19.735], [6.266, 4.626, 21.957], [2.903, 7.063, 19.598], [6.632, 1.006, 18.095], [4.518, 7.108, 23.716], [2.766, 7.156, 21.762], [9.778, 7.158, 21.763], [4.843, 0.397, 16.346], [8.016, 5.741, 22.244], [7.865, 8.456, 19.742], [2.764, 4.629, 21.96], [8.017, 0.491, 22.249], [4.519, 9.55, 23.774], [8.016, 9.551, 23.775], [1.019, 9.555, 23.779], [4.669, 4.677, 17.483], [3.182, 3.15, 18.037], [1.025, 4.711, 18.099], [0.966, 5.838, 14.329], [0.81, 10.459, 13.486], [5.212, 5.582, 15.796], [9.856, 8.681, 18.272], [8.041, 9.908, 13.348], [2.113, 1.707, 15.072], [9.113, 9.442, 14.956], [3.434, 1.83, 16.429], [4.61, 4.383, 13.971], [9.125, 5.239, 14.697], [4.909, 3.089, 15.933], [6.167, 5.079, 12.938], [6.341, 8.454, 12.373], [0.554, 10.163, 16.006], [9.766, 3.389, 17.914], [9.564, 3.51, 15.753], [6.073, 7.336, 16.115], [9.96, 1.764, 14.902]]}, "structure_after_r2SCAN": {"cell_angstrom": [10.5, 10.5, 29.0], "elements": "Si Si Si O O Si O Si O O O O O Si O Si O Si O O O Si O O Si O O O O O Si Si Si O Si Si O Si O O O O Si O Si O O O O O Si Si O O O Si Si O O O Si O O Si O O O O O O O O O O Hf O Hf Hf Hf O O Hf O O O O O O Hf Hf O Hf Hf O O Hf Hf O O Hf Hf Hf O O O Hf O Hf O Hf Hf O O O O O Hf O O Hf O O O O O O O O O O Hf O O O O O Hf O O Hf O O O Hf O Lu Lu O O O O O Sc Sc Lu O O O Lu O O Sc Sc O", "tags": "01111111100001010101110111110010001100111110011111000000000100001001011121112222112112211221212212122121211122121112112211112121121122212122222111111111111111111111", "positions_angstrom": [[6.223, 4.49, 6.59], [6.2, 4.553, 9.61], [8.222, 2.98, 10.93], [5.796, 0.431, 12.514], [9.586, 0.802, 18.009], [1.241, 5.542, 11.072], [0.933, 4.707, 9.71], [3.59, 7.761, 14.544], [0.779, 4.488, 15.857], [4.187, 0.811, 5.939], [7.568, 8.087, 6.041], [6.368, 3.982, 8.117], [7.666, 4.291, 5.842], [0.674, 0.943, 14.688], [9.73, 7.758, 7.522], [4.435, 1.269, 12.058], [4.166, 2.169, 8.133], [7.339, 0.874, 12.855], [9.373, 4.705, 7.776], [8.206, 1.543, 11.675], [4.376, 2.732, 12.67], [2.093, 9.831, 12.758], [4.89, 8.663, 6.394], [2.46, 8.701, 13.879], [8.682, 6.787, 14.155], [8.024, 6.814, 12.626], [4.854, 7.271, 11.491], [6.605, 9.414, 10.576], [3.679, 10.112, 8.232], [10.27, 10.38, 7.249], [6.922, 9.445, 9.042], [9.988, 9.17, 8.263], [6.169, 7.696, 6.85], [6.127, 0.39, 8.414], [7.433, 5.381, 11.966], [3.962, 6.434, 10.492], [9.416, 6.224, 5.492], [9.2, 7.764, 5.987], [6.66, 3.204, 10.44], [3.047, 7.456, 9.572], [2.59, 0.63, 17.764], [0.625, 5.043, 12.454], [1.691, 8.217, 10.064], [8.571, 9.499, 8.94], [10.389, 3.931, 8.788], [7.177, 5.662, 10.374], [8.477, 4.15, 12.051], [9.359, 3.116, 9.806], [0.736, 7.06, 10.706], [7.754, 7.712, 15.12], [9.216, 4.729, 6.146], [3.746, 9.859, 6.612], [6.428, 7.874, 8.473], [5.076, 3.48, 5.984], [2.205, 9.547, 6.072], [0.645, 10.102, 5.916], [0.906, 2.618, 6.247], [0.977, 9.071, 8.883], [0.717, 1.18, 5.444], [4.747, 5.261, 9.672], [3.995, 2.358, 6.513], [5.842, 6.102, 6.551], [2.51, 2.918, 6.121], [4.596, 0.791, 8.895], [4.32, 1.045, 10.458], [0.59, 2.769, 7.867], [10.373, 3.712, 5.57], [1.937, 9.247, 11.291], [10.183, 8.895, 5.221], [7.142, 1.85, 14.128], [3.278, 0.387, 12.767], [2.856, 5.557, 11.343], [9.665, 4.69, 21.779], [6.09, 8.785, 17.623], [7.848, 4.584, 18.186], [2.91, 5.867, 17.852], [0.916, 0.555, 22.072], [6.165, 8.463, 23.169], [2.661, 3.217, 23.172], [6.165, 9.937, 21.78], [5.132, 8.033, 14.148], [9.721, 2.19, 19.435], [6.164, 1.965, 21.587], [0.947, 0.648, 19.825], [2.115, 8.653, 18.256], [4.413, 1.92, 23.544], [0.914, 1.925, 23.544], [3.786, 8.156, 16.17], [6.279, 2.102, 19.566], [9.664, 3.219, 23.172], [2.666, 9.94, 21.786], [9.442, 7.213, 19.413], [6.161, 3.215, 23.171], [10.056, 7.669, 14.209], [0.915, 7.173, 23.545], [9.668, 8.468, 23.173], [4.08, 9.531, 17.564], [2.665, 1.967, 21.586], [6.294, 6.133, 17.786], [4.414, 0.553, 22.071], [4.412, 5.802, 22.065], [6.479, 1.708, 15.952], [6.168, 7.213, 21.582], [4.489, 6.036, 19.968], [7.91, 1.92, 23.543], [7.906, 10.036, 18.17], [5.8, 3.746, 18.579], [2.563, 1.945, 19.424], [7.915, 7.17, 23.538], [0.914, 5.806, 22.069], [6.085, 7.38, 19.409], [0.91, 4.367, 23.598], [9.417, 5.94, 17.912], [8.019, 3.287, 19.715], [7.828, 10.407, 16.13], [4.413, 4.361, 23.593], [0.724, 10.085, 17.858], [0.882, 6.33, 19.801], [9.67, 1.969, 21.588], [2.665, 8.466, 23.171], [3.01, 6.258, 14.283], [7.929, 0.738, 19.975], [7.518, 3.413, 16.484], [4.421, 1.164, 19.89], [7.913, 4.363, 23.594], [7.826, 5.984, 19.936], [9.667, 9.94, 21.785], [4.36, 8.535, 19.387], [0.993, 3.244, 19.591], [6.164, 4.687, 21.779], [2.8, 7.125, 19.419], [6.531, 1.056, 17.94], [4.416, 7.168, 23.538], [2.663, 7.217, 21.585], [9.675, 7.219, 21.586], [4.735, 0.469, 16.212], [7.913, 5.802, 22.067], [7.776, 8.502, 19.58], [2.661, 4.689, 21.783], [7.914, 0.552, 22.072], [4.417, 9.61, 23.596], [7.913, 9.612, 23.597], [0.917, 9.615, 23.602], [4.564, 4.737, 17.329], [3.075, 3.219, 17.887], [0.937, 4.748, 17.962], [0.885, 5.901, 14.274], [0.722, 10.54, 13.32], [5.095, 5.66, 15.659], [9.763, 8.737, 18.101], [7.992, 9.932, 13.259], [1.972, 1.812, 14.927], [9.05, 9.501, 14.855], [3.325, 1.906, 16.252], [4.495, 4.512, 13.788], [9.033, 5.31, 14.633], [4.814, 3.162, 15.795], [6.156, 5.123, 12.87], [6.307, 8.473, 12.318], [0.462, 10.232, 15.845], [9.663, 3.444, 17.771], [9.458, 3.548, 15.602], [5.974, 7.409, 15.994], [9.824, 1.791, 14.757]]}, "run_times": ["melt and quench of 2 cells with the learned potential PET-MAD, 64 runs (164 atoms): 2,068 to 5,318 s each on 4 vCPUs (AMD EPYC, Intel Xeon).", "r²SCAN relaxation, 128 runs (164 atoms): 130 to 958 s each on 16 vCPUs (AMD EPYC, Intel Xeon).", "HSE06 single point, 4 runs (164 atoms): 495 to 709 s each on 16 vCPUs (AMD EPYC)."]}